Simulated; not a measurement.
{"formula": "IrSb2", "space_group": "P2_1/c", "property": "point defect", "of": {"defect": "Ge on Sb's site", "site": ["Sb", "4e", 0.1555, 0.6372, 0.3225]}, "method": {"name": "r²SCAN supercell at one k-point, searched from several starting structures in PBEsol, corrected for its size, and set against HSE06's band edges", "program": "VASP 6.6.1, with our DFT code for the band edges and the permittivity, and pydefect 0.10.1 for the correction", "known_error": "Twenty-four acceptors' levels were 0.26 eV from measured ones on average, and mostly too deep; formation energies were 0.5 eV off for Schottky and Frenkel pairs, nearly all in halides, and a like calculation of neutral oxygen vacancies was 0.8 eV off."}, "notes": ["Charges from +1 to −1 were calculated, in a supercell of 48 atoms whose images lie 9.8 Å apart. There, at one mean-value k-point, away from Γ, VASP relaxed nine defect structures with PBEsol, and then, with r²SCAN, the best at each charge that the defect held. A relaxation stops, often at its first step in the second functional, once it is predicted to gain under 4 meV more in the first or 8 meV in the second, and that gain is counted. One that runs out of steps may have up to 50 meV left. The size correction (after Kumagai and Oba) uses a static permittivity of 29 to 31 by axis. Of two sites it is on the one that is lowest at a charge of −1, by 0.26 eV in PBEsol. Its other charges were started only there, and on another site its levels may differ.", "This method can miss carriers that trap themselves on low-spin Co in its oxides, so it may miss one on Ir here, and a shallow level may in truth be deep.", "Only the nearest neighbours are listed, so longer bonds may be left out."], "caution": "The crystal's structure or ground state is in some doubt; see the notes after the results.", "structure": {"cell": {"a": 6.647, "b": 6.594, "c": 6.746, "beta": 114.76}, "sites": [["Ir", "4e", 0.2287, 0.0007, 0.21], ["Sb", "4e", 0.1555, 0.6372, 0.3225], ["Sb", "4e", 0.3505, 0.1338, 0.6223]], "relaxed_in": "r²SCAN", "starting_structure": "a calculated one from the Materials Project"}, "values": {"host_band_gap_eV": 0.76, "stable_charges": [0, -1], "transition_levels": [{"charges": "0/-1", "above_valence_band_eV": 0.01, "below_conduction_band_eV": 0.76, "kind": "shallow acceptor"}], "formation_energy_with_fermi_level_at_valence_band_top_eV": {"0": 0.51, "-1": 0.51}, "formation_energy_with_fermi_level_in_mid_gap_eV": 0.13, "growth_for_these_energies": {"favours_the_defect": "most", "chemical_potentials_from_elements_at_0_K_eV": {"Ge": -0.09, "Sb": -0.31}, "in_equilibrium_with": ["solid IrSb₃ from the Materials Project", "solid Ir₄Ge₅ from the Materials Project"]}}, "ground_state": {"method": "r²SCAN", "program": "our DFT code", "energy_above_hull_meV_per_atom": 0, "magnetic_order": "none"}, "notes_on_the_results": {"notes": ["Aligned by the mean electrostatic potential, HSE06's valence-band top lies 0.16 eV below r²SCAN's, and its conduction-band bottom 0.04 eV above r²SCAN's, whose gap is 0.55 eV with the supercell's settings. These values leave out spin–orbit coupling, which widens the ground state's gap by 0.04 eV. Unless it is said below, a deep level stays put while those edges move, so its depth changes by that edge's shift.", "The level (0/−1) is shallow: no deeper state of its hole was found by a search that began in PBEsol, and a hydrogen-like model with a calculated band mass of 0.29 free-electron masses binds it by under 0.01 eV.", "At a charge of −1, it has 3 Ir at 2.54 Å and 1 Sb at 2.79 Å, where Sb had 3 Ir at 2.62 Å and 1 Sb at 2.86 Å.", "With the Fermi level less than 0.25 eV below the conduction-band bottom its energy is below zero, so it would form until it had pushed the Fermi level back.", "The remaining notes are on the crystal's structure and ground state.", "An estimate puts this formula's other structure higher. It rests on a stored DFT result in ABINIT's r²SCAN, shifted by a fit to the scale of our DFT code's r²SCAN. Only the shift depends on a structure that a learned potential relaxed.", "Without spin–orbit coupling, a narrow gap in r²SCAN of a compound of Sb, Te, Hg or Tl can be too wide as well as too narrow."]}, "run_times": {"this_property": ["Our DFT code, r²SCAN single point (12 atoms, 32 k-points): 9 s on 4 vCPUs (AMD EPYC).", "Our DFT code, HSE06 single point with band energies (12 atoms, 64 k-points, bands at 8 k-points): 5.0 min on 16 vCPUs (AMD EPYC).", "Our DFT code, r²SCAN single point with band energies (12 atoms, 72 k-points, bands at 4 k-points): 14 s on 4 vCPUs (AMD EPYC).", "Our DFT code, r²SCAN DFPT Γ-point phonons, permittivity and Born charges with their ground state (12 atoms, 96 k-points, 288-point k-mesh for the density and further k-points of its own for the field's response): 4.4 min on 16 vCPUs (AMD EPYC).", "pydefect, finite-size charge corrections, 8 runs: 2 to 3 s each on 4 vCPUs, summing to 17 s.", "Its runs, timed or not, include those on the perfect crystal, and any on an element, but not those behind its hull of competing phases."]}}